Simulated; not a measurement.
{"formula": "Ba4Ti11O26", "space_group": "P1", "property": "effective masses", "method": {"name": "r²SCAN without spin–orbit coupling or phonons, as the bare bands' conductivity masses, averaged over each edge's carriers at 300 K", "program": "The DFT code and BoltzTraP2 26.3.1"}, "notes": ["A carrier's mass is the harmonic mean over directions.", "The distance to the next band is the least at one k-point, among the states within 0.1 eV of the edge.", "Values are capped at 50 mₑ. A heavier mass is only rough, and the interpolation's noise can make it far too light.", "The calculated cell is nearly 2 copies of a smaller one. That folds the bands, so the next band can be the same one, brought from another wavevector.", "The remaining notes are on the crystal's structure and ground state.", "In a wide-gap oxide of Ti, V, Nb, Ta, Mo or W, the gap in r²SCAN is typically 0 to 15% below the measured edge of absorption, by our tests."], "caution": "Some of these results are doubtful; see the notes after them.", "structure": {"cell": {"a": 7.769, "b": 7.886, "c": 9.938, "alpha": 91.8, "beta": 113.01, "gamma": 104.22}, "sites": [["Ba", "1a", 0, 0, 0], ["Ba", "1a", 0.1627, 0.798, 0.4339], ["Ba", "1a", 0.5135, 0.9904, 0.0004], ["Ba", "1a", 0.6832, 0.7987, 0.4357], ["Ti", "1a", 0.041, 0.5591, 0.7904], ["Ti", "1a", 0.1557, 0.2394, 0.6748], ["Ti", "1a", 0.2349, 0.6603, 0.127], ["Ti", "1a", 0.3424, 0.4285, 0.4612], ["Ti", "1a", 0.3741, 0.3995, 0.0114], ["Ti", "1a", 0.4549, 0.1422, 0.3256], ["Ti", "1a", 0.5479, 0.5709, 0.7954], ["Ti", "1a", 0.6503, 0.2376, 0.6721], ["Ti", "1a", 0.843, 0.4253, 0.4583], ["Ti", "1a", 0.8507, 0.4028, 0.0109], ["Ti", "1a", 0.9528, 0.1406, 0.3227], ["O", "1a", 0.0328, 0.0519, 0.5282], ["O", "1a", 0.0934, 0.3872, 0.4763], ["O", "1a", 0.1059, 0.4229, 0.9874], ["O", "1a", 0.1617, 0.7554, 0.9326], ["O", "1a", 0.2218, 0.1618, 0.8493], ["O", "1a", 0.2239, 0.1773, 0.3409], ["O", "1a", 0.2826, 0.4999, 0.803], ["O", "1a", 0.3049, 0.5651, 0.3143], ["O", "1a", 0.3487, 0.9048, 0.2291], ["O", "1a", 0.3955, 0.2408, 0.1456], ["O", "1a", 0.4095, 0.3001, 0.6545], ["O", "1a", 0.4582, 0.6211, 0.115], ["O", "1a", 0.4684, 0.6308, 0.6014], ["O", "1a", 0.5314, 0.0482, 0.524], ["O", "1a", 0.5847, 0.3776, 0.4704], ["O", "1a", 0.5935, 0.4145, 0.9676], ["O", "1a", 0.6493, 0.78, 0.89], ["O", "1a", 0.7216, 0.1649, 0.8478], ["O", "1a", 0.7217, 0.1772, 0.3461], ["O", "1a", 0.7829, 0.4999, 0.8015], ["O", "1a", 0.812, 0.5632, 0.3306], ["O", "1a", 0.8547, 0.9266, 0.2346], ["O", "1a", 0.8853, 0.2496, 0.1446], ["O", "1a", 0.9158, 0.3058, 0.6661], ["O", "1a", 0.973, 0.6416, 0.6161], ["O", "1a", 0.982, 0.6253, 0.115]], "relaxed_in": "r²SCAN", "starting_structure": "a calculated one from the Materials Project"}, "values": {"electron_mass_mₑ": 11, "electron_masses_by_direction_mₑ": {"at 13° from a": 5.3, "at 15° from the normal to the ac plane": 12, "normal to the ab plane": "over 50"}, "electron_density_of_states_mass_mₑ": 11, "effective_density_of_conduction_states_at_300_K_per_cm3": 9.4e+20, "distance_to_the_next_conduction_band_eV": 0.04, "hole_mass_mₑ": 10, "hole_masses_by_direction_mₑ": {"at 16° from the normal to the bc plane": 6.5, "at 3° from c": 8.9, "normal to the ac plane": 41}, "hole_density_of_states_mass_mₑ": 9.6, "effective_density_of_valence_states_at_300_K_per_cm3": 7.4e+20, "distance_to_the_next_valence_band_eV": 0.01}, "ground_state": {"method": "r²SCAN", "program": "dft", "energy_above_hull_meV_per_atom": 35, "magnetic_order": "none"}, "notes_on_the_results": {"notes": ["Electrons: 5.27 mₑ at 13° from a, 11.7 at 15° from the normal to the ac plane and 120 normal to the ab plane, with a harmonic mean of 10.6. Their density-of-states mass, with all bands and valleys, is 11.2 mₑ. At the edge's own wavevector, the next band lies 0.07 eV higher. Among the states within 0.1 eV of the edge, that vertical distance falls to about 0.04 eV.", "The remaining notes are on the crystal's structure and ground state.", "Another structure of this formula, one from the Materials Project in space group P1 too but with its atoms arranged differently, lies 12 meV per atom below the crystal."], "on_the_method": {"known_error": "We have no test on bands as narrow as its electrons' and holes', whose masses depend strongly on the functional, and whose real carriers often hop as small polarons."}}, "run_times": {"this_property": ["r²SCAN single point with band energies, 4 runs (41 atoms, 18 k-points): from 43 s (bands at 61 k-points) to 3.4 min (bands at 297 k-points) on 16 vCPUs (AMD EPYC), summing to 9.2 min.", "BoltzTraP2, band interpolation and Boltzmann transport (41 atoms, 15 bands, 322 irreducible k-points): 5 s on 4 vCPUs (AMD EPYC).", "Together these used 2.5 vCPU-hours."]}}